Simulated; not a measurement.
{"material": "amorphous Al₀.₅Sn₀.₅O₁.₅N₀.₁₇ on 4H-SiC", "family": "amorphous insulators on GaN and silicon carbide", "design": {"channel": "4H-SiC", "host": "Sn", "guest": "Al", "share": 0.5, "nitrogen": 0.1}, "what": "one cell of amorphous Al₀.₅Sn₀.₅O₁.₅N₀.₁₇", "formula": "Al22Sn22N8O65", "method": "Quenched from the melt with the learned potential PET-MAD, which also gave the vibrations, and relaxed with its cell in r²SCAN (our DFT code). The gap with vibrations is from one snapshot, so its difference from the gap at rest is noisy. A gap is at Γ. It passes over one filled level for every 20 anions, and up to as many empty ones that are spread over fewer than ten atoms. The optical permittivity is from r²SCAN in VASP.", "check_against_measurements": {"summary": "Barriers for holes were compared with 18 photoemission values from three groups, mostly of simple oxides on GaN. A change of insulator within one group's values was 0.63 eV off, against 1.03 eV for predicting no change, but among the metal oxides alone it was hardly better than predicting no change. Barriers for electrons failed the same check (1.6 eV off, no better than no change), and oxynitrides, the interface's own dipole and the other properties are unchecked.", "properties": {"barrier for holes": {"bar": "missed, with an error in a change of 0.63 eV, where 0.5 was allowed and predicting no change gives 1.03", "least_change_taken_as_resolved": "0.65 eV"}}, "failed": {"barrier for electrons": "an error in a change of 1.63 eV, against a bar of 0.50 and 1.60 for predicting no change"}}, "caveats": ["By our own rule, a cell is partly crystallised if its cations' strongest Bragg peak is over half a perfect crystal's. Glassy ones have 0.15 to 0.4 of it, and some lie between.", "The hybrid's gaps of these glasses can miss those of real films by about 2 eV either way. Silica's is 9.9 eV against a measured 8.9 (Afanas'ev and Stesmans, 2000), and MgO's barriers on GaN are 2.3 eV for holes and 0.1 for electrons, against a measured 1.2 and 2.8 (Supardan and colleagues, 2019)."], "caution": "Some of these results are doubtful; see the notes after them.", "quench_ps": 14.1, "partly_crystallised": false, "density_g_cm3": 4.779, "optical_permittivity_zz": 4.488, "gap_ev": {"r2scan": 1.815, "hse06": 2.581, "dielectric_dependent_pbe0": 3.109, "dielectric_dependent_pbe0_with_vibrations": 2.772}, "cations": {"Al": {"anions_around": 4.455, "median_bond_angstrom": 1.809}, "Sn": {"anions_around": 5.227, "median_bond_angstrom": 2.076}}, "largest_force_left_ev_angstrom": 0.061, "structure_from_learned_potential": {"lattice_angstrom": [[11.517, 0.0, 0.0], [0.0, 11.517, 0.0], [0.0, 0.0, 11.517]], "sites_fractional": [["O", 0.4174, 0.9974, 0.1134], ["Al", 0.4877, 0.8724, 0.1577], ["O", 0.4376, 0.2081, 0.8267], ["O", 0.845, 0.7757, 0.5208], ["Al", 0.9749, 0.9792, 0.0393], ["O", 0.2779, 0.5758, 0.3055], ["Sn", 0.0974, 0.1894, 0.7445], ["Sn", 0.9094, 0.444, 0.8566], ["Sn", 0.6645, 0.2734, 0.0676], ["O", 0.2801, 0.3194, 0.232], ["O", 0.3104, 0.7259, 0.9485], ["Al", 0.5057, 0.3022, 0.5433], ["O", 0.358, 0.8302, 0.7073], ["Sn", 0.3565, 0.7402, 0.3355], ["O", 0.3702, 0.9565, 0.4935], ["O", 0.6373, 0.5043, 0.8189], ["Al", 0.2078, 0.0763, 0.0602], ["Sn", 0.3428, 0.364, 0.0704], ["N", 0.6753, 0.5814, 0.3271], ["Sn", 0.7055, 0.7163, 0.4488], ["O", 0.9661, 0.973, 0.1976], ["O", 0.5201, 0.153, 0.6124], ["N", 0.845, 0.8749, 0.0177], ["O", 0.1198, 0.9122, 0.0761], ["O", 0.5187, 0.9675, 0.8513], ["Sn", 0.7168, 0.1594, 0.3458], ["O", 0.8335, 0.5815, 0.9327], ["O", 0.9148, 0.534, 0.7071], ["Sn", 0.0927, 0.5259, 0.68], ["O", 0.2643, 0.5077, 0.6174], ["O", 0.4523, 0.9029, 0.3056], ["Sn", 0.3749, 0.0812, 0.2898], ["O", 0.031, 0.649, 0.5694], ["O", 0.0955, 0.1692, 0.4135], ["O", 0.8561, 0.0687, 0.4168], ["O", 0.0657, 0.9306, 0.843], ["O", 0.8531, 0.2769, 0.0913], ["Al", 0.0034, 0.0666, 0.4719], ["Sn", 0.2156, 0.5783, 0.9285], ["O", 0.0273, 0.9254, 0.3954], ["O", 0.6108, 0.1077, 0.0246], ["Sn", 0.62, 0.3979, 0.3194], ["Al", 0.9399, 0.2003, 0.9949], ["Sn", 0.188, 0.8437, 0.9307], ["O", 0.0483, 0.3784, 0.2721], ["Al", 0.2418, 0.3667, 0.5663], ["Al", 0.88, 0.6721, 0.6287], ["Sn", 0.5182, 0.3694, 0.8409], ["O", 0.0376, 0.6612, 0.3285], ["O", 0.0863, 0.4735, 0.8538], ["O", 0.0633, 0.1235, 0.0308], ["N", 0.9684, 0.5326, 0.1251], ["Al", 0.7245, 0.0035, 0.0659], ["O", 0.493, 0.6495, 0.6842], ["O", 0.5087, 0.3371, 0.0148], ["Sn", 0.6641, 0.0578, 0.6037], ["Al", 0.5113, 0.9121, 0.4583], ["O", 0.3553, 0.2779, 0.5996], ["O", 0.0771, 0.693, 0.971], ["O", 0.2063, 0.8268, 0.3057], ["O", 0.7526, 0.9971, 0.7482], ["Al", 0.516, 0.5944, 0.1403], ["Al", 0.3459, 0.4337, 0.3245], ["O", 0.435, 0.7246, 0.1771], ["Al", 0.724, 0.7691, 0.1778], ["Al", 0.3895, 0.1579, 0.689], ["N", 0.8425, 0.7643, 0.0763], ["O", 0.5317, 0.754, 0.4373], ["O", 0.192, 0.655, 0.7623], ["O", 0.7581, 0.1949, 0.6487], ["O", 0.1062, 0.3508, 0.637], ["O", 0.2067, 0.059, 0.2179], ["Sn", 0.7879, 0.1639, 0.8148], ["O", 0.5392, 0.4035, 0.6596], ["Sn", 0.4401, 0.078, 0.957], ["Al", 0.8587, 0.9553, 0.3045], ["N", 0.6442, 0.6352, 0.2334], ["O", 0.5823, 0.9004, 0.6055], ["O", 0.6833, 0.2894, 0.8867], ["O", 0.4655, 0.4069, 0.4204], ["O", 0.7219, 0.6028, 0.5909], ["Al", 0.6791, 0.6195, 0.911], ["N", 0.8424, 0.0773, 0.9654], ["Al", 0.0301, 0.9098, 0.6959], ["Al", 0.2858, 0.9344, 0.6142], ["O", 0.601, 0.2379, 0.2319], ["Al", 0.1123, 0.9359, 0.2423], ["N", 0.6769, 0.7463, 0.8152], ["Al", 0.6073, 0.5447, 0.6735], ["O", 0.3141, 0.1932, 0.0352], ["O", 0.5705, 0.6214, 0.0088], ["O", 0.7684, 0.8268, 0.3127], ["O", 0.2751, 0.0009, 0.9387], ["Sn", 0.5302, 0.8255, 0.7576], ["O", 0.2784, 0.7192, 0.4917], ["O", 0.6265, 0.0252, 0.4332], ["Sn", 0.326, 0.6663, 0.6499], ["O", 0.9233, 0.7961, 0.7267], ["O", 0.7, 0.4296, 0.1501], ["O", 0.276, 0.063, 0.69], ["O", 0.6313, 0.874, 0.1118], ["Sn", 0.1137, 0.5427, 0.2294], ["O", 0.4514, 0.467, 0.1991], ["O", 0.1445, 0.8661, 0.6008], ["Al", 0.1508, 0.281, 0.3308], ["O", 0.3523, 0.4486, 0.9037], ["O", 0.6294, 0.2727, 0.4536], ["Al", 0.9402, 0.6521, 0.0305], ["O", 0.7984, 0.3276, 0.3345], ["O", 0.2293, 0.3787, 0.4202], ["O", 0.7565, 0.0455, 0.2153], ["Sn", 0.805, 0.8601, 0.8408], ["O", 0.2195, 0.4959, 0.0843], ["Sn", 0.8784, 0.4074, 0.2041], ["Sn", 0.099, 0.7662, 0.4503], ["O", 0.0031, 0.0489, 0.6272], ["N", 0.9362, 0.2714, 0.8471]]}, "structure_after_r2scan": {"lattice_angstrom": [[11.194, -0.207, -0.102], [-0.207, 11.415, 0.119], [-0.102, 0.119, 11.854]], "sites_fractional": [["O", 0.3866, 0.9666, 0.0683], ["Al", 0.4776, 0.8888, 0.1593], ["O", 0.417, 0.2176, 0.8231], ["O", 0.9052, 0.7445, 0.5097], ["Al", 0.9767, 0.988, 0.0488], ["O", 0.276, 0.5723, 0.2949], ["Sn", 0.1175, 0.1154, 0.7656], ["Sn", 0.9266, 0.463, 0.8994], ["Sn", 0.6604, 0.2758, 0.0676], ["O", 0.2747, 0.3296, 0.2324], ["O", 0.3202, 0.744, 0.9268], ["Al", 0.5127, 0.3029, 0.5486], ["O", 0.35, 0.8224, 0.6807], ["Sn", 0.3394, 0.7357, 0.3393], ["O", 0.3582, 0.9642, 0.4791], ["O", 0.6248, 0.5162, 0.8271], ["Al", 0.2162, 0.0658, 0.0691], ["Sn", 0.3457, 0.3664, 0.0742], ["N", 0.6841, 0.5918, 0.3279], ["Sn", 0.7247, 0.7353, 0.4664], ["O", 0.9737, 0.9749, 0.197], ["O", 0.5417, 0.1594, 0.6277], ["N", 0.8507, 0.8716, 0.0261], ["O", 0.1226, 0.9206, 0.0577], ["O", 0.4754, 0.0023, 0.8001], ["Sn", 0.7129, 0.1664, 0.3421], ["O", 0.8264, 0.6097, 0.9309], ["O", 0.9286, 0.5233, 0.7394], ["Sn", 0.1004, 0.4826, 0.6962], ["O", 0.2824, 0.4787, 0.6349], ["O", 0.4623, 0.9477, 0.2945], ["Sn", 0.3615, 0.0956, 0.3344], ["O", 0.0364, 0.5914, 0.5725], ["O", 0.1088, 0.1691, 0.41], ["O", 0.8578, 0.089, 0.4142], ["O", 0.0785, 0.9207, 0.8008], ["O", 0.8467, 0.2672, 0.1048], ["Al", 0.0053, 0.0744, 0.4736], ["Sn", 0.2324, 0.5861, 0.9183], ["O", 0.0164, 0.9425, 0.3937], ["O", 0.6007, 0.1048, 0.0294], ["Sn", 0.6165, 0.4042, 0.3182], ["Al", 0.9428, 0.2064, 0.0065], ["Sn", 0.1884, 0.8541, 0.9196], ["O", 0.0465, 0.3777, 0.2588], ["Al", 0.2459, 0.3452, 0.5671], ["Al", 0.8956, 0.6404, 0.6383], ["Sn", 0.5109, 0.3732, 0.8404], ["O", 0.023, 0.6265, 0.3129], ["O", 0.1077, 0.4623, 0.8724], ["O", 0.0693, 0.1322, 0.0474], ["N", 0.9721, 0.5199, 0.0904], ["Al", 0.7238, 0.0099, 0.0707], ["O", 0.4988, 0.6536, 0.6726], ["O", 0.509, 0.3453, 0.0148], ["Sn", 0.6807, 0.0642, 0.6025], ["Al", 0.5088, 0.9163, 0.4487], ["O", 0.3626, 0.2531, 0.5889], ["O", 0.082, 0.6998, 0.9636], ["O", 0.1829, 0.8126, 0.315], ["O", 0.7495, 0.0035, 0.7561], ["Al", 0.5072, 0.6099, 0.1509], ["Al", 0.3475, 0.436, 0.3304], ["O", 0.4262, 0.738, 0.1868], ["Al", 0.7286, 0.7862, 0.1923], ["Al", 0.4039, 0.1357, 0.6938], ["N", 0.8492, 0.7696, 0.0948], ["O", 0.4876, 0.7616, 0.4282], ["O", 0.1963, 0.6374, 0.753], ["O", 0.7864, 0.1995, 0.6505], ["O", 0.1133, 0.3195, 0.6417], ["O", 0.2196, 0.0436, 0.2251], ["Sn", 0.7958, 0.1786, 0.8177], ["O", 0.5455, 0.4036, 0.6632], ["Sn", 0.4324, 0.0838, 0.946], ["Al", 0.871, 0.9733, 0.3079], ["N", 0.6443, 0.6473, 0.2436], ["O", 0.5783, 0.9083, 0.5984], ["O", 0.6693, 0.2818, 0.8862], ["O", 0.469, 0.4152, 0.4263], ["O", 0.7414, 0.5982, 0.6103], ["Al", 0.6634, 0.6316, 0.9184], ["N", 0.844, 0.0777, 0.9689], ["Al", 0.0153, 0.8844, 0.6661], ["Al", 0.2702, 0.9241, 0.5954], ["O", 0.595, 0.2432, 0.2298], ["Al", 0.1082, 0.941, 0.2698], ["N", 0.6514, 0.7699, 0.8371], ["Al", 0.6126, 0.5477, 0.6793], ["O", 0.3246, 0.1915, 0.0493], ["O", 0.562, 0.6249, 0.0221], ["O", 0.7846, 0.841, 0.3188], ["O", 0.2514, 0.0316, 0.9128], ["Sn", 0.5191, 0.8384, 0.7459], ["O", 0.2555, 0.6834, 0.4853], ["O", 0.6286, 0.034, 0.4372], ["Sn", 0.3254, 0.6491, 0.6365], ["O", 0.9026, 0.7835, 0.7185], ["O", 0.7024, 0.4369, 0.1446], ["O", 0.2652, 0.0539, 0.6731], ["O", 0.6294, 0.8822, 0.1207], ["Sn", 0.1192, 0.5381, 0.2068], ["O", 0.4595, 0.4709, 0.2099], ["O", 0.1315, 0.8434, 0.5778], ["Al", 0.1499, 0.2901, 0.3309], ["O", 0.3564, 0.4524, 0.9045], ["O", 0.6277, 0.2738, 0.4499], ["Al", 0.9413, 0.666, 0.0297], ["O", 0.798, 0.3403, 0.333], ["O", 0.2297, 0.382, 0.425], ["O", 0.7616, 0.0562, 0.2158], ["Sn", 0.8066, 0.8631, 0.8461], ["O", 0.2389, 0.5122, 0.0788], ["Sn", 0.875, 0.4107, 0.1977], ["Sn", 0.0739, 0.7193, 0.4501], ["O", 0.0014, 0.0317, 0.6171], ["N", 0.9301, 0.292, 0.8759]]}, "notes_on_the_results": {"known_limit": "Against 12 measured cases on GaN and SiC, ten of this method's conduction edges were within about 0.8 eV, as often high as low. MgO's was about 3 eV too low, and that of an oxide of Al and Ti 1.5 eV too high. So a change in the barrier for electrons between insulators was no better than predicting none. "}, "run_times": ["r²SCAN and HSE06 on the channel's crystal in our DFT code (8 atoms): 8 s on 16 vCPUs (Intel Xeon).", "melt, quench and vibrations of the glass with PET-MAD, 6 runs (117 atoms): 1,388 to 1,760 s each on 4 vCPUs (AMD EPYC, Intel Xeon).", "r²SCAN relaxation of the glass in our DFT code, 6 runs (117 atoms): 97 to 1,505 s each on 16 vCPUs (AMD EPYC, Intel Xeon).", "levels of the glass in our DFT code, once with HSE06 and twice with dielectric-dependent PBE0, 6 runs (117 atoms): 240 to 433 s each on 16 vCPUs (AMD EPYC).", "melt and quench of the insulator on the channel with PET-MAD, 10 runs (286 atoms): 706 to 1,508 s each on 16 vCPUs (AMD EPYC, Intel Xeon).", "r²SCAN relaxation of the stack in our DFT code, 10 runs (382 atoms): 201 to 907 s each on 16 vCPUs (AMD EPYC, Intel Xeon)."]}